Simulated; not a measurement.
{"pair": "Ru–La", "atomic_numbers": [44, 57], "series": ["Short-range repulsion between Ru and another atom", "Short-range repulsion between La and another atom"], "about": "The energy of two neutral atoms as they're pushed together, over that of the separate atoms in the same method. It sets how an ion scatters and slows in plasma etching, sputtering and implantation. Each value is that of the lowest electronic state found with the nuclei at rest. A real collision can be too fast to stay in that state, and can eject electrons, and in a solid the neighbours change the last few eV.", "method": "All-electron calculations in PySCF, spin-unrestricted, with scalar relativity (spin-free X2C), Gaussian nuclei, density fitting and no spin–orbit coupling. The basis is Dyall's uncontracted all-electron triple-zeta one, to which we added even-tempered diffuse functions, and d and f functions in its gaps. It has no counterpoise correction. Of the functionals, r²SCAN is the main one, and only ωB97M-V has a term for dispersion.", "search": "At each distance r²SCAN searched the spins and the numbers of filled σ, π, δ and φ orbitals, in the like double-zeta basis, with real orbitals and the symmetry C2v. It moved one electron at a time, tried the neighbouring distances' configurations and orbitals, and tried opposite spins on the two atoms. The other methods ranked up to twelve of its configurations within 2 eV of its lowest, in that basis. Its own lowest few and each of theirs were then run in the triple-zeta basis, where each method gives its lowest. They all start from r²SCAN's orbitals, so they can miss a state that it puts higher or lacks, as where Hartree–Fock would part the two spins further, or slide into another of the same symmetry. No solution's stability was tested, so one may be a saddle point, and too high. For each free atom, up to eight within 2 eV were run in every method. A d-block atom was also run from every high-spin filling of its s and d orbitals, and of their hybrids. Under about 100 eV, Hartree–Fock then made a like search of its own for the pair, and gives the lower of its two results. MP2 and CCSD(T) weren't run on that search's states.", "correlated_methods": "CCSD(T) is unrestricted MP2 in the triple-zeta basis, plus the difference between CCSD(T) and MP2 in the double-zeta one, without its highest empty orbitals. For the pair it's the lowest over the configurations that are lowest in r²SCAN, ωB97M-V or MP2. A run with an amplitude over 0.6 has broken down, and isn't counted, for the pair or for an atom. CCSD(T) also needs the same Hartree–Fock determinant in both bases. So under 100 eV it isn't given where a jump in the difference between their MP2 correlation energies suggests otherwise, as at about 0.2% of points. MP2 and CCSD(T) correlate the outer 25 of the 101 electrons, and are given only at distances where a gap still lies between those and the rest. In MP2 tests of four heavy pairs that freeze shallow shells, that raised the repulsion by up to 4% at 20 to 110 eV, and by up to 16% at a few eV.", "formulas": "ZBL, Kr–C and Molière aren't calculations of this pair. They're the general screened Coulomb formulas that simulators of sputtering and implantation use, with the last two on Firsov's screening length, as in SDTrimSP's manual (Mutzke et al., report IPP 2019-02).", "numerical_checks": "A sample of 89 pairs was searched again, about twice as widely. Atoms with open d shells are the hardest to search, and there is one such atom in 39 of those pairs, and two in 14. Of the sample's 1845 distances, the second search was over 0.05 eV lower at 5 (at worst by 0.08 eV, for Mg–La at 2.2 Å, or 4% of its energy of 2.11 eV), and the first at 4 (at worst by 0.12 eV, for Br–Zr at 2 Å, or 7.1% of its energy of -1.67 eV). At 24 test geometries of 12 pairs, a much finer grid, exact integrals on the same density, and dropping fewer nearly dependent functions each moved r²SCAN's repulsion by at most 0.004 eV, and at most 0.7%.", "lab_check": "This sort of pair hasn't been checked against measurements, which we have only for pairs of noble gases. Pairs of noble gases missed our check against 26 curves of 14 pairs, which were fitted to the scattering of fast beams between 1954 and 1974, and mostly come from one review (Leonas, Sov. Phys. Usp. 15, 266 (1973)). At the middles of those curves, from 0.4 to 78 eV, r²SCAN's closest approach is off by a mean 5.4% (the mark was 5%, the signed mean is +3.7% and the worst 13%), CCSD(T)'s by 5.4% and the ZBL formula's by 9.7%. In its changes between pairs, of a mean 0.61 Å, r²SCAN is off by 21% (the mark was a third), with the right sign in 219 of the 222 over 0.1 Å.", "doubts": ["CCSD(T) puts the free La atom's configuration that is lowest in r²SCAN 0.4 eV over another. So the two methods' curves end in unlike atoms, and r²SCAN's last few eV are less sure, as are the formulas' errors against them.", "Some of these results are doubtful; see the notes after them."], "free_atoms_in_r²SCAN": {"Ru": {"spin": 4, "highest_filled_level_eV": -4.29}, "La": {"spin": 3, "highest_filled_level_eV": -2.94, "spin_in_other_methods": {"LDA": 1, "PBE0": 1, "ωB97M-V": 1, "MP2": 1, "CCSD(T)": 1}}}, "energies_eV": [{"distance_Å": 0.35, "r²SCAN": 9111.0, "LDA": 9086.1, "PBE0": 9106.1, "ωB97M-V": 9111.0, "Hartree–Fock": 9127.9, "ZBL": 9602.7, "Kr–C": 8853.5, "Molière": 10010.4}, {"distance_Å": 0.4, "r²SCAN": 6300.4, "LDA": 6280.4, "PBE0": 6297.6, "ωB97M-V": 6301.4, "Hartree–Fock": 6317.6, "ZBL": 6621.5, "Kr–C": 6062.0, "Molière": 7168.1}, {"distance_Å": 0.45, "r²SCAN": 4540.1, "LDA": 4522.5, "PBE0": 4538.5, "ωB97M-V": 4541.8, "Hartree–Fock": 4559.9, "ZBL": 4694.7, "Kr–C": 4262.1, "Molière": 5242.9}, {"distance_Å": 0.5, "r²SCAN": 3351.3, "LDA": 3334.8, "PBE0": 3350.1, "ωB97M-V": 3353.0, "Hartree–Fock": 3373.0, "ZBL": 3404.6, "Kr–C": 3063.1, "Molière": 3894.9}, {"distance_Å": 0.6, "r²SCAN": 1880.0, "LDA": 1866.6, "PBE0": 1879.6, "ωB97M-V": 1882.0, "Hartree–Fock": 1901.0, "MP2": 1887.8, "CCSD(T)": 1891.2, "ZBL": 1887.1, "Kr–C": 1667.1, "Molière": 2221.9}, {"distance_Å": 0.7, "r²SCAN": 1080.7, "LDA": 1069.9, "PBE0": 1080.8, "ωB97M-V": 1082.6, "Hartree–Fock": 1098.7, "MP2": 1085.8, "CCSD(T)": 1089.1, "ZBL": 1102.6, "Kr–C": 956.8, "Molière": 1307.1}, {"distance_Å": 0.8, "r²SCAN": 656.3, "LDA": 648.0, "PBE0": 656.9, "ωB97M-V": 658.2, "Hartree–Fock": 672.8, "MP2": 661.0, "CCSD(T)": 664.2, "ZBL": 670.0, "Kr–C": 570.7, "Molière": 785.6}, {"distance_Å": 0.9, "r²SCAN": 410.1, "LDA": 402.7, "PBE0": 410.6, "ωB97M-V": 411.7, "Hartree–Fock": 425.5, "MP2": 413.7, "CCSD(T)": 416.3, "ZBL": 419.9, "Kr–C": 350.0, "Molière": 479.8}, {"distance_Å": 1.0, "r²SCAN": 251.8, "LDA": 245.8, "PBE0": 252.4, "ωB97M-V": 253.3, "Hartree–Fock": 265.7, "MP2": 253.6, "CCSD(T)": 257.0, "ZBL": 270.1, "Kr–C": 219.1, "Molière": 296.7}, {"distance_Å": 1.1, "r²SCAN": 152.4, "LDA": 147.5, "PBE0": 152.9, "ωB97M-V": 153.5, "Hartree–Fock": 164.0, "MP2": 153.8, "CCSD(T)": 156.5, "ZBL": 177.7, "Kr–C": 139.3, "Molière": 185.3}, {"distance_Å": 1.2, "r²SCAN": 90.72, "LDA": 86.64, "PBE0": 91.26, "ωB97M-V": 91.62, "Hartree–Fock": 100.7, "MP2": 91.69, "CCSD(T)": 94.03, "ZBL": 119.3, "Kr–C": 89.64, "Molière": 116.7}, {"distance_Å": 1.3, "r²SCAN": 52.68, "LDA": 49.13, "PBE0": 53.17, "ωB97M-V": 53.4, "Hartree–Fock": 61.48, "MP2": 53.11, "CCSD(T)": 55.34, "ZBL": 81.61, "Kr–C": 58.2, "Molière": 74.05}, {"distance_Å": 1.4, "r²SCAN": 29.09, "LDA": 25.88, "PBE0": 29.55, "ωB97M-V": 29.71, "Hartree–Fock": 37.18, "MP2": 28.98, "CCSD(T)": 31.24, "ZBL": 56.76, "Kr–C": 38.08, "Molière": 47.25}, {"distance_Å": 1.5, "r²SCAN": 14.41, "LDA": 11.42, "PBE0": 14.84, "ωB97M-V": 14.98, "Hartree–Fock": 22.05, "MP2": 13.79, "CCSD(T)": 16.14, "ZBL": 40.08, "Kr–C": 25.06, "Molière": 30.3}, {"distance_Å": 1.6, "r²SCAN": 5.332, "LDA": 2.49, "PBE0": 5.757, "ωB97M-V": 5.894, "Hartree–Fock": 12.72, "MP2": 4.232, "CCSD(T)": 6.733, "ZBL": 28.69, "Kr–C": 16.58, "Molière": 19.52}, {"distance_Å": 1.8, "r²SCAN": -3.276, "LDA": -5.931, "PBE0": -2.82, "ωB97M-V": -2.637, "Hartree–Fock": 3.766, "MP2": -4.591, "CCSD(T)": -2.357, "ZBL": 15.24, "Kr–C": 7.343, "Molière": 8.193}, {"distance_Å": 2.0, "r²SCAN": -5.507, "LDA": -8.061, "PBE0": -5.013, "ωB97M-V": -4.84, "Hartree–Fock": 1.04, "MP2": -7.386, "CCSD(T)": -4.955, "ZBL": 8.421, "Kr–C": 3.295, "Molière": 3.482}], "closest_approach": {"about": "The turning point of a head-on collision with that energy in the centre-of-mass frame, by interpolating each method's energies.", "values": [{"energy_eV": 1, "distance_Å": {"r²SCAN": 1.673, "LDA": 1.624, "PBE0": 1.681, "ωB97M-V": 1.685, "MP2": 1.652, "CCSD(T)": 1.697, "ZBL": 2.796, "Kr–C": 2.302, "Molière": 2.296}, "formulas'_errors_in_%_of_r²SCAN's_distance": {"ZBL": 67.2, "Kr–C": 37.7, "Molière": 37.3}, "of_the_methods_but_Hartree–Fock": {"spread_in_%_of_r²SCAN's_distance": 4.4, "against_ZBL": "all stop the atoms closer together"}}, {"energy_eV": 3, "distance_Å": {"r²SCAN": 1.636, "LDA": 1.592, "PBE0": 1.644, "ωB97M-V": 1.646, "Hartree–Fock": 1.836, "MP2": 1.618, "CCSD(T)": 1.658, "ZBL": 2.373, "Kr–C": 2.024, "Molière": 2.035}, "formulas'_errors_in_%_of_r²SCAN's_distance": {"ZBL": 45.0, "Kr–C": 23.7, "Molière": 24.4}, "of_the_methods_but_Hartree–Fock": {"spread_in_%_of_r²SCAN's_distance": 4.0, "against_ZBL": "all stop the atoms closer together"}}, {"energy_eV": 10, "distance_Å": {"r²SCAN": 1.542, "LDA": 1.513, "PBE0": 1.547, "ωB97M-V": 1.548, "Hartree–Fock": 1.641, "MP2": 1.534, "CCSD(T)": 1.559, "ZBL": 1.941, "Kr–C": 1.724, "Molière": 1.754}, "formulas'_errors_in_%_of_r²SCAN's_distance": {"ZBL": 25.8, "Kr–C": 11.8, "Molière": 13.7}, "of_the_methods_but_Hartree–Fock": {"spread_in_%_of_r²SCAN's_distance": 3.0, "against_ZBL": "all stop the atoms closer together"}}, {"energy_eV": 30, "distance_Å": {"r²SCAN": 1.395, "LDA": 1.378, "PBE0": 1.398, "ωB97M-V": 1.398, "Hartree–Fock": 1.442, "MP2": 1.395, "CCSD(T)": 1.407, "ZBL": 1.586, "Kr–C": 1.457, "Molière": 1.502}, "formulas'_errors_in_%_of_r²SCAN's_distance": {"ZBL": 13.7, "Kr–C": 4.4, "Molière": 7.7}, "of_the_methods_but_Hartree–Fock": {"spread_in_%_of_r²SCAN's_distance": 2.0, "against_ZBL": "all stop the atoms closer together"}}, {"energy_eV": 100, "distance_Å": {"r²SCAN": 1.181, "LDA": 1.173, "PBE0": 1.183, "ωB97M-V": 1.183, "Hartree–Fock": 1.201, "MP2": 1.183, "CCSD(T)": 1.188, "ZBL": 1.246, "Kr–C": 1.175, "Molière": 1.234}, "formulas'_errors_in_%_of_r²SCAN's_distance": {"ZBL": 5.5, "Kr–C": -0.6, "Molière": 4.4}, "of_the_methods_but_Hartree–Fock": {"spread_in_%_of_r²SCAN's_distance": 1.2, "against_ZBL": "all stop the atoms closer together"}}, {"energy_eV": 300, "distance_Å": {"r²SCAN": 0.964, "LDA": 0.96, "PBE0": 0.965, "ωB97M-V": 0.965, "Hartree–Fock": 0.974, "MP2": 0.966, "CCSD(T)": 0.968, "ZBL": 0.976, "Kr–C": 0.932, "Molière": 0.998}, "formulas'_errors_in_%_of_r²SCAN's_distance": {"ZBL": 1.2, "Kr–C": -3.3, "Molière": 3.4}, "of_the_methods_but_Hartree–Fock": {"spread_in_%_of_r²SCAN's_distance": 0.9, "against_ZBL": "all stop the atoms closer together"}}, {"energy_eV": 1000, "distance_Å": {"r²SCAN": 0.715, "LDA": 0.713, "PBE0": 0.715, "ωB97M-V": 0.715, "Hartree–Fock": 0.718, "MP2": 0.716, "CCSD(T)": 0.717, "ZBL": 0.719, "Kr–C": 0.692, "Molière": 0.752}, "formulas'_errors_in_%_of_r²SCAN's_distance": {"ZBL": 0.6, "Kr–C": -3.2, "Molière": 5.2}, "of_the_methods_but_Hartree–Fock": {"spread_in_%_of_r²SCAN's_distance": 0.5, "against_ZBL": "all stop the atoms closer together"}}, {"energy_eV": 3000, "distance_Å": {"r²SCAN": 0.519, "LDA": 0.518, "PBE0": 0.519, "ωB97M-V": 0.519, "Hartree–Fock": 0.52, "ZBL": 0.521, "Kr–C": 0.503, "Molière": 0.546}, "formulas'_errors_in_%_of_r²SCAN's_distance": {"ZBL": 0.4, "Kr–C": -3.0, "Molière": 5.2}, "of_the_methods_but_Hartree–Fock": {"spread_in_%_of_r²SCAN's_distance": 0.2, "against_ZBL": "all stop the atoms closer together"}}]}, "momentum_transfer_cross_section": {"about": "The classical scattering integral of 1 − cos θ over the impact area, at that energy in the centre-of-mass frame, by our own quadrature. A calculated curve counts only where it's positive, so the pair's attraction is left out. The nuclear stopping is the energy that the moving atom loses to one at rest, integrated over the impact area, and so is that area times half its loss in a head-on collision. It's for the elements' mean masses, and leaves out electronic stopping.", "values": [{"energy_eV": 100, "area_Å²": {"r²SCAN": 4.93, "LDA": 4.85, "PBE0": 4.94, "ωB97M-V": 4.94, "MP2": 4.95, "CCSD(T)": 4.99, "ZBL": 5.63, "Kr–C": 4.94, "Molière": 5.37}, "formulas'_errors_in_%_of_r²SCAN's_area": {"ZBL": 14.2, "Kr–C": 0.2, "Molière": 9.1}, "nuclear_stopping": {"Ru on La": {"energy_in_the_laboratory_eV": 173, "eV_Å²": {"r²SCAN": 415.0, "ZBL": 474.0}}, "La on Ru": {"energy_in_the_laboratory_eV": 237, "eV_Å²": {"r²SCAN": 570.0, "ZBL": 651.0}}}}, {"energy_eV": 300, "area_Å²": {"r²SCAN": 3.39, "LDA": 3.36, "PBE0": 3.39, "ωB97M-V": 3.4, "MP2": 3.41, "CCSD(T)": 3.42, "ZBL": 3.52, "Kr–C": 3.2, "Molière": 3.61}, "formulas'_errors_in_%_of_r²SCAN's_area": {"ZBL": 3.7, "Kr–C": -5.8, "Molière": 6.3}, "nuclear_stopping": {"Ru on La": {"energy_in_the_laboratory_eV": 518, "eV_Å²": {"r²SCAN": 857.0, "ZBL": 889.0}}, "La on Ru": {"energy_in_the_laboratory_eV": 712, "eV_Å²": {"r²SCAN": 1180.0, "ZBL": 1220.0}}}}, {"energy_eV": 1000, "area_Å²": {"r²SCAN": 1.97, "LDA": 1.96, "PBE0": 1.97, "ωB97M-V": 1.97, "MP2": 1.98, "CCSD(T)": 1.98, "ZBL": 1.97, "Kr–C": 1.82, "Molière": 2.14}, "formulas'_errors_in_%_of_r²SCAN's_area": {"ZBL": 0.0, "Kr–C": -7.6, "Molière": 8.3}, "nuclear_stopping": {"Ru on La": {"energy_in_the_laboratory_eV": 1728, "eV_Å²": {"r²SCAN": 1660.0, "ZBL": 1660.0}}, "La on Ru": {"energy_in_the_laboratory_eV": 2374, "eV_Å²": {"r²SCAN": 2280.0, "ZBL": 2280.0}}}}, {"energy_eV": 3000, "area_Å²": {"r²SCAN": 1.08, "LDA": 1.07, "PBE0": 1.07, "ωB97M-V": 1.08, "ZBL": 1.07, "Kr–C": 1.0, "Molière": 1.19}, "formulas'_errors_in_%_of_r²SCAN's_area": {"ZBL": 0.0, "Kr–C": -6.9, "Molière": 10.5}, "nuclear_stopping": {"Ru on La": {"energy_in_the_laboratory_eV": 5183, "eV_Å²": {"r²SCAN": 2720.0, "ZBL": 2720.0}}, "La on Ru": {"energy_in_the_laboratory_eV": 7123, "eV_Å²": {"r²SCAN": 3730.0, "ZBL": 3730.0}}}}]}, "electronic_states": {"about": "In r²SCAN. The screening is the energy as a share of the bare nuclei's repulsion. The spin is the excess of electrons with one spin over those with the other, or 2S. Where S² is well over S(S + 1), the determinant mixes several spin states, and its spin needn't be the true ground state's. Other methods' spins are given where their lowest configuration's differs. A dipole is positive if the second atom's end is. The next configuration's energy is over the lowest's, and is given only where one that was run lies within 1 eV. It has to differ in its numbers of σ, π, δ or φ electrons, or of doubly filled orbitals.", "values": [{"distance_Å": 0.35, "screening": 0.0883, "electrons": "37 σ, 40 π, 20 δ, 4 φ", "spin": 1, "S²": 0.75, "highest_filled_level_eV": -4.52, "dipole_D": -1.02, "starts_tried": 6}, {"distance_Å": 0.4, "screening": 0.0698, "electrons": "37 σ, 40 π, 20 δ, 4 φ", "spin": 1, "S²": 0.75, "highest_filled_level_eV": -4.27, "dipole_D": -0.45, "starts_tried": 6}, {"distance_Å": 0.45, "screening": 0.0566, "electrons": "37 σ, 40 π, 20 δ, 4 φ", "spin": 1, "S²": 0.75, "highest_filled_level_eV": -3.68, "dipole_D": 1.12, "starts_tried": 8}, {"distance_Å": 0.5, "screening": 0.0464, "electrons": "37 σ, 40 π, 20 δ, 4 φ", "spin": 1, "S²": 0.75, "highest_filled_level_eV": -3.39, "dipole_D": 2.49, "next_configuration_eV": 0.62, "starts_tried": 13}, {"distance_Å": 0.6, "screening": 0.0312, "electrons": "38 σ, 42 π, 19 δ, 2 φ", "spin": 5, "S²": 8.81, "highest_filled_level_eV": -5.45, "dipole_D": -0.93, "spin_in_other_methods": {"LDA": 3}, "next_configuration_eV": 0.47, "starts_tried": 28}, {"distance_Å": 0.7, "screening": 0.0209, "electrons": "39 σ, 44 π, 18 δ", "spin": 1, "S²": 1.76, "highest_filled_level_eV": -3.21, "dipole_D": 2.95, "spin_in_other_methods": {"LDA": 3, "PBE0": 3, "ωB97M-V": 3, "Hartree–Fock": 3, "MP2": 3, "CCSD(T)": 3}, "next_configuration_eV": 0.08, "starts_tried": 30}, {"distance_Å": 0.8, "screening": 0.0145, "electrons": "39 σ, 45 π, 17 δ", "spin": 3, "S²": 3.76, "highest_filled_level_eV": -2.95, "dipole_D": 1.99, "next_configuration_eV": 0.54, "starts_tried": 26}, {"distance_Å": 0.9, "screening": 0.0102, "electrons": "41 σ, 44 π, 16 δ", "spin": 1, "S²": 0.76, "highest_filled_level_eV": -2.42, "dipole_D": -1.37, "next_configuration_eV": 0.92, "starts_tried": 18}, {"distance_Å": 1.0, "screening": 0.00697, "electrons": "41 σ, 44 π, 16 δ", "spin": 1, "S²": 0.76, "highest_filled_level_eV": -2.74, "dipole_D": 0.14, "starts_tried": 10}, {"distance_Å": 1.1, "screening": 0.00464, "electrons": "41 σ, 44 π, 16 δ", "spin": 1, "S²": 0.76, "highest_filled_level_eV": -2.75, "dipole_D": 1.91, "starts_tried": 8}, {"distance_Å": 1.2, "screening": 0.00301, "electrons": "41 σ, 44 π, 16 δ", "spin": 1, "S²": 0.75, "highest_filled_level_eV": -2.67, "dipole_D": 3.29, "starts_tried": 38}, {"distance_Å": 1.3, "screening": 0.0019, "electrons": "41 σ, 44 π, 16 δ", "spin": 1, "S²": 0.75, "highest_filled_level_eV": -2.62, "dipole_D": 4.1, "starts_tried": 38}, {"distance_Å": 1.4, "screening": 0.00113, "electrons": "41 σ, 44 π, 16 δ", "spin": 1, "S²": 0.75, "highest_filled_level_eV": -2.61, "dipole_D": 4.46, "starts_tried": 38}, {"distance_Å": 1.5, "screening": 0.000599, "electrons": "41 σ, 44 π, 16 δ", "spin": 1, "S²": 0.75, "highest_filled_level_eV": -2.64, "dipole_D": 4.52, "starts_tried": 38}, {"distance_Å": 1.6, "screening": 0.000236, "electrons": "41 σ, 44 π, 16 δ", "spin": 1, "S²": 0.75, "highest_filled_level_eV": -2.73, "dipole_D": 4.38, "starts_tried": 46}, {"distance_Å": 1.8, "screening": -0.000163, "electrons": "41 σ, 44 π, 16 δ", "spin": 1, "S²": 0.75, "highest_filled_level_eV": -2.96, "dipole_D": 3.91, "starts_tried": 46}, {"distance_Å": 2.0, "screening": -0.000305, "electrons": "41 σ, 44 π, 16 δ", "spin": 1, "S²": 0.75, "highest_filled_level_eV": -3.2, "dipole_D": 3.56, "next_configuration_eV": 0.93, "starts_tried": 44}]}, "convergence_with_the_basis": [{"distance_Å": 0.5, "r²SCAN_eV": {"double_zeta": 3408.6, "triple_zeta": 3351.3, "quadruple_zeta": 3328.9}, "triple_over_quadruple_in_%": 0.7}, {"distance_Å": 1.0, "r²SCAN_eV": {"double_zeta": 258.7, "triple_zeta": 251.8, "quadruple_zeta": 250.1}, "triple_over_quadruple_in_%": 0.7}, {"distance_Å": 1.4, "r²SCAN_eV": {"double_zeta": 30.12, "triple_zeta": 29.09, "quadruple_zeta": 28.7}, "triple_over_quadruple_in_%": 1.3}, {"distance_Å": 1.6, "r²SCAN_eV": {"double_zeta": 5.775, "triple_zeta": 5.332, "quadruple_zeta": 5.136}, "triple_over_quadruple_in_%": 3.8}], "against_VASP": {"about": "How close VASP's PAW files can come. These are other runs than those above: r²SCAN without spin and with Fermi smearing of 0.3 eV, for the pair and its atoms, so that both codes treat spin and occupations alike. The values are free energies. VASP had its PBE-made files, a cubic box of 11 Å and the stated cutoff. Its error is against PySCF with all electrons, and includes those of its frozen cores, its overlapping spheres, its cutoff and its box, and that of PySCF's basis. The box's reached 3.5% in tests with Cs, at 3 eV. VASP's error is given as a percentage only where the all-electron repulsion is over 3 eV. A null is a run that didn't converge or finish, as VASP's may not where its spheres overlap far.", "values": [{"distance_Å": 1.1, "all_electrons_eV": 151.0, "VASP_eV": {"Ru and La_s at 400 eV": 102.0, "Ru_pv and La at 400 eV": 127.3, "Ru_sv_GW and La_GW at 900 eV": 154.2}, "error_in_%": {"Ru and La_s at 400 eV": -32.5, "Ru_pv and La at 400 eV": -15.7, "Ru_sv_GW and La_GW at 900 eV": 2.1}}, {"distance_Å": 1.2, "all_electrons_eV": 89.42, "VASP_eV": {"Ru and La_s at 400 eV": 69.59, "Ru_pv and La at 400 eV": 86.42, "Ru_sv_GW and La_GW at 900 eV": 93.54}, "error_in_%": {"Ru and La_s at 400 eV": -22.2, "Ru_pv and La at 400 eV": -3.4, "Ru_sv_GW and La_GW at 900 eV": 4.6}}, {"distance_Å": 1.3, "all_electrons_eV": 51.39, "VASP_eV": {"Ru and La_s at 400 eV": 46.86, "Ru_pv and La at 400 eV": 56.28, "Ru_sv_GW and La_GW at 900 eV": 54.07}, "error_in_%": {"Ru and La_s at 400 eV": -8.8, "Ru_pv and La at 400 eV": 9.5, "Ru_sv_GW and La_GW at 900 eV": 5.2}}, {"distance_Å": 1.4, "all_electrons_eV": 27.8, "VASP_eV": {"Ru and La_s at 400 eV": 30.3, "Ru_pv and La at 400 eV": 33.46, "Ru_sv_GW and La_GW at 900 eV": 29.1}, "error_in_%": {"Ru and La_s at 400 eV": 9.0, "Ru_pv and La at 400 eV": 20.4, "Ru_sv_GW and La_GW at 900 eV": 4.7}}, {"distance_Å": 1.5, "all_electrons_eV": 13.12, "VASP_eV": {"Ru and La_s at 400 eV": 18.01, "Ru_pv and La at 400 eV": 17.2, "Ru_sv_GW and La_GW at 900 eV": 13.57}, "error_in_%": {"Ru and La_s at 400 eV": 37.3, "Ru_pv and La at 400 eV": 31.1, "Ru_sv_GW and La_GW at 900 eV": 3.5}}, {"distance_Å": 1.6, "all_electrons_eV": 4.036, "VASP_eV": {"Ru and La_s at 400 eV": 9.037, "Ru_pv and La at 400 eV": 6.448, "Ru_sv_GW and La_GW at 900 eV": 4.063}, "error_in_%": {"Ru and La_s at 400 eV": 123.9, "Ru_pv and La at 400 eV": 59.8, "Ru_sv_GW and La_GW at 900 eV": 0.7}}, {"distance_Å": 1.8, "all_electrons_eV": -4.587, "VASP_eV": {"Ru and La_s at 400 eV": -1.645, "Ru_pv and La at 400 eV": -4.0, "Ru_sv_GW and La_GW at 900 eV": -4.745}}, {"distance_Å": 2.0, "all_electrons_eV": -6.883, "VASP_eV": {"Ru and La_s at 400 eV": -5.865, "Ru_pv and La at 400 eV": -6.771, "Ru_sv_GW and La_GW at 900 eV": -6.968}}, {"distance_Å": 2.2, "all_electrons_eV": -6.794, "VASP_eV": {"Ru and La_s at 400 eV": -6.626, "Ru_pv and La at 400 eV": -6.766, "Ru_sv_GW and La_GW at 900 eV": -6.821}}, {"distance_Å": 2.4, "all_electrons_eV": -6.004, "VASP_eV": {"Ru and La_s at 400 eV": -6.026, "Ru_pv and La at 400 eV": -5.993, "Ru_sv_GW and La_GW at 900 eV": -6.003}}]}, "notes_on_the_results": {"doubts": ["At 1.8, 2 Å a coupled-cluster amplitude is over 0.25, so one determinant describes the pair poorly, and MP2 and CCSD(T) are less sure there.", "At 1.5, 1.6, 1.8, 2 Å MP2 is over 1.5 eV and over 10% from CCSD(T), so its second order isn't enough there."]}, "run_times": ["a free atom's levels in PySCF, in r²SCAN and then Hartree–Fock, to choose its frozen core, 2 runs (1 atoms): 31 to 38 s each on 16 vCPUs (AMD EPYC).", "all-electron runs of a free atom in PySCF: a search of its configurations in r²SCAN, and then LDA, PBE0, ωB97M-V, Hartree–Fock, MP2 and CCSD(T), 2 runs (1 atoms): 635 to 1,109 s each on 16 vCPUs (AMD EPYC, Intel Xeon).", "all-electron runs of the pair at each distance in PySCF: a search of its configurations in r²SCAN, and then LDA, PBE0, ωB97M-V, Hartree–Fock, MP2 and CCSD(T) (2 atoms): 8,166 s on 32 vCPUs (AMD EPYC).", "a search of the pair's configurations, in all-electron Hartree–Fock in PySCF (2 atoms): 2,746 s on 32 vCPUs (AMD EPYC).", "all-electron runs of a free atom in PySCF, from each high-spin filling of its s and d orbitals: r²SCAN, LDA, PBE0, ωB97M-V, Hartree–Fock, MP2 and CCSD(T), 2 runs (1 atoms): 484 to 570 s each on 16 vCPUs (AMD EPYC).", "all-electron r²SCAN single points without spin in PySCF, of the pair and its atoms (2 atoms): 276 s on 16 vCPUs (AMD EPYC)."]}